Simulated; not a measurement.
{"formula": "Zr4Co3Si", "space_group": "Pm", "property": "relaxed structure and formation energy", "method": {"name": "r²SCAN", "program": "dft", "known_error": "On magnetic metals in our tests, it missed measured formation enthalpies by 0.08 eV per atom and volumes by 2% on average. Its competing phases and elements may have used any of our builds. Put on one zero, their energies agreed within 0.13 meV per atom in nine of ten, but about one magnetic run in fifty ended in another state."}, "notes": ["A learned potential took the relaxation's first steps, and DFT finished it. No distortion of lower symmetry was looked for, except any that an order of spins or orbitals brings, so the crystal may be unstable against one.", "The hull is built from a list of measured and predicted phases of these elements, in the same method. Most of those were relaxed by a learned potential and then loosely by DFT, which in a few left the potential's cell as it was.", "In our tests the cohesive energies of 22 transition metals missed by 0.4 eV per atom on average, and a compound carries its elements' errors in proportion.", "The states at the Fermi level are averaged over about 0.1 eV.", "A label such as Zr1 counts that element's sites, in the structure's order.", "The formation energy is relative to ω-Zr (lower in r²SCAN than its usual form), ferromagnetic fcc Co (lower in r²SCAN than its usual form) and diamond Si.", "Our list of phases has no other structure of this formula, so none was compared.", "r²SCAN puts the magnetic metals Cr, Fe and Co too low in energy beside many of their compounds, so one that has been made can seem unstable, most of all where that element is among its competing phases. In our tests, the formation energies of CoSb, Co₂P, Zr₂Co, HfCo₂, FeGe, FeSi and Cr₃Si lay about 0.1 to 0.2 eV per atom above measured ones, but those of Pt's alloys with Cr or Fe (CrPt₃, FePt, FePt₃ and Fe₃Pt) lay about as far below.", "r²SCAN can give a metal moments that are too large, or that the real one lacks, and can choose the wrong order."], "caution": "Some of these results are doubtful; see the notes after them.", "structure": {"cell": {"a": 5.359, "b": 4.039, "c": 6.235, "beta": 89.18}, "sites": [["Zr", "1a", 0, 0, 0], ["Zr", "1a", 0.2412, 0, 0.5267], ["Zr", "1b", 0.4942, 0.5, 0.1652], ["Zr", "1b", 0.7087, 0.5, 0.6749], ["Co", "1a", 0.517, 0, 0.8998], ["Co", "1a", 0.7362, 0, 0.3772], ["Co", "1b", 0.2083, 0.5, 0.791], ["Si", "1b", -0.0029, 0.5, 0.305]], "relaxed_in": "r²SCAN", "before_relaxation": {"source": "a calculated one from the Open Quantum Materials Database", "space_group": "Pm", "cell": {"a": 5.301, "b": 3.913, "c": 6.521, "beta": 90.06}, "sites": [["Zr", "1a", 0, 0, 0], ["Zr", "1a", 0.2472, 0, 0.5295], ["Zr", "1b", 0.5005, 0.5, 0.1605], ["Zr", "1b", 0.7265, 0.5, 0.6639], ["Co", "1a", 0.5231, 0, 0.8883], ["Co", "1a", 0.7438, 0, 0.3709], ["Co", "1b", 0.2231, 0.5, 0.7971], ["Si", "1b", 0.0029, 0.5, 0.302]]}}, "values": {"formation_energy_eV_per_atom": -0.371, "energy_above_hull_meV_per_atom": 136, "cohesive_energy_eV_per_atom": 5.57, "band_gap_eV": 0.0, "states_at_fermi_level_per_eV_per_atom": 0.58, "unenhanced_sommerfeld_coefficient_mJ_per_K2_per_mol_of_atoms": 1.37, "density_g_per_cm3": 7.01, "volume_Å3_per_atom": 16.87, "magnetic_order": "ferrimagnetic", "kind_of_order_is_decided_in_this_method": false, "net_moment_μB_per_formula_unit": 0.56, "dimensions_of_bonding": 3, "is_polar": true, "nearest_neighbours_Å": {"Co–Si": 2.49, "Zr–Co": 2.61}, "neighbours": {"Zr1 and Zr3": "5 Co at 2.61 to 2.83 Å, 2 Si at 2.77 to 2.84 Å and 8 Zr at 3.20 to 3.55 Å", "Zr2": "5 Co at 2.61 to 2.88 Å, 2 Si at 2.78 Å and 8 Zr at 3.20 to 3.61 Å", "Zr4": "6 Co at 2.66 to 2.78 Å, 1 Si at 2.76 Å and 8 Zr at 3.25 to 3.61 Å", "Co1 and Co3": "7 Zr at 2.61 to 2.83 Å and 2 Co at 2.70 Å", "Co2": "2 Si at 2.49 Å and 7 Zr at 2.73 to 2.88 Å", "Si": "2 Co at 2.49 Å (108° apart) and 7 Zr at 2.76 to 2.84 Å"}, "lowest_mixture_of_other_formulas": [{"formula": "ZrCo", "space_group": "Pm-3m", "share_of_atoms": 0.667, "formation_energy_eV_per_atom": -0.318, "structure_is_from": "the Materials Project"}, {"formula": "Zr3Si2", "space_group": "P4/mbm", "share_of_atoms": 0.208, "formation_energy_eV_per_atom": -0.928, "structure_is_from": "the Materials Project"}, {"formula": "ZrCoSi", "space_group": "Pnma", "share_of_atoms": 0.125, "formation_energy_eV_per_atom": -0.814, "structure_is_from": "the Materials Project"}], "energy_above_that_mixture_meV_per_atom": 136}, "notes_on_the_results": {"notes": ["The magnetic order is undecided, since the lowest states are too close to rank with confidence."]}, "run_times": {"relaxation_and_ground_state": ["The learned potential PET-OMat, first guess at the structure, which DFT may not use (8 atoms): 16 s on 4 vCPUs (AMD EPYC).", "r²SCAN single point (8 atoms, 72 k-points, spin-polarised): 3.4 min on 4 vCPUs (AMD EPYC).", "r²SCAN relaxation, 3 runs (spin-polarised): from 42 s (16 atoms, 140 k-points, 5 steps) to 92 s (16 atoms, 150 k-points, 6 steps) on 16 vCPUs (AMD EPYC), summing to 3.1 min.", "r²SCAN single point, 6 runs (8 atoms, 240 k-points, light settings): from 15 s to 2.6 min (spin-polarised) on 4 vCPUs (AMD EPYC), summing to 6.0 min.", "r²SCAN single point, 27 runs (spin-polarised): from 11 s (8 atoms, 280 k-points, light settings) to 72 s (16 atoms, 324 k-points) on 16 vCPUs, summing to 17 min.", "r²SCAN single point with band energies (8 atoms, 648 k-points, bands at 437 k-points, spin-polarised): 41 s on 16 vCPUs (AMD EPYC).", "Together these used 6.1 vCPU-hours."]}}